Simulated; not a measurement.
{"formula": "KPuF6", "space_group": "P-31c", "property": "magnetic ground state among collinear orders", "method": {"name": "r²SCAN", "program": "dft", "known_error": "On compounds of Ce, Yb and the actinides in our tests, it told rightly whether a magnet has a net moment or is an antiferromagnet in 29 of 41, and gave moments to 30 of 43 that have no magnetic order."}, "notes": ["The moments are spins alone, and a site's is that within a sphere whose radius is about 0.4 of its atom's shortest bond.", "The values with spin–orbit coupling rest on a further run, with no atom moved and the spins started along c. All the others leave it out. A small change in an actinide's spin doesn't show that the coupling matters little.", "A partly filled 5f shell has several states in r²SCAN, and a calculation can end in one that is up to 0.1 eV per atom above the lowest, with another gap and another ranking of the magnetic orders.", "The moments on plutonium are the spins alone, without the orbital moment, which opposes the spin and is usually as large or larger. The real moments on plutonium, and their order, may be quite different, or they may vanish.", "r²SCAN puts the filled 5f levels of plutonium too high and the empty ones too low, so the real gap may be much wider than r²SCAN's, as it was by 1.5 to 2 eV in our tests of three dioxides."], "caution": "Some of these results are doubtful; see the notes after them.", "values": {"magnetic_order": "ferromagnetic", "kind_of_order_is_decided_in_this_method": false, "net_moment_μB_per_formula_unit": 3.0, "magnetisation_T": 0.22, "site_moments_μB": {"Pu": 2.65}, "with_spin_orbit": {"sizes_of_spin_moments_μB": {"Pu": 2.49}, "net_spin_moment_μB_per_formula_unit": 2.84}, "without_it_on_the_same_k_points": {"sizes_of_spin_moments_μB": {"Pu": 2.65}, "net_spin_moment_μB_per_formula_unit": 3.0}}, "structure": {"cell": {"a": 5.492, "c": 12.173}, "sites": [["K", "2c", "1/3", "2/3", 0.25], ["Pu", "2b", 0, 0, 0], ["F", "12i", 0.0023, 0.3031, 0.1007]], "relaxed_in": "r²SCAN", "starting_structure": "a calculated one from the Alexandria database"}, "ground_state": {"method": "r²SCAN", "program": "dft", "energy_above_hull_meV_per_atom": 0}, "notes_on_the_results": {"notes": ["The lowest orders that were compared lie within 1 meV per magnetic atom of each other, so in this method the crystal would order only below about 10 K, if at all, unless other pairs of spins couple more strongly.", "The magnetic order is undecided, since the lowest states are too close to rank with confidence. One of them has opposed spins and no net moment, and the values are for another.", "This is the lowest state found from 12 collinear starts. With the full k-points, and relaxed only where that promised a gain, the best other state, in which the share of Pu–Pu pairs that are opposed is none at 5.49 Å and all at 6.09 Å, lies within 0.1 meV per Pu of it. An order that turns over less often, as with two layers up and two down, or unevenly, as with one spin in four, lies closer to parallel spins, at 0.0 meV per Pu with the full k-points, but isn't counted as the best other state."]}}